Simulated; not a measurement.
{"step": "Al(CH3)3I* → Al(CH3)3* + I*", "face": "Mo(111)", "about": "Part of a network of reactions for the thermal atomic layer deposition of Mo on itself. The slab was cut from the crystal at rev-vdW-DF2's lattice (a = 3.149 Å), and is 9.7 Å thick, with its lowest 50% of atoms held. In rev-vdW-DF2 its surface energy is 8% above that of the lowest face that was tried, (110). In rev-vdW-DF2's tests of this slab with Cl, CO and an adatom, a finer k-mesh than the energies' moved an energy of adsorption by up to 0.03 eV (1.5%), a wider cell (where the site was the same) by 0.010 eV (0.6%), and more held layers by 0.06 eV (3.7%), where the percentages are of those energies' mean size.", "method": "Plane-wave PAW DFT in our DFT code. rev-vdW-DF2 made the structures and vibrations, from starts that learned potentials proposed, and r²SCAN+rVV10, optB88-vdW and RPBE are single points on those structures. optB88-vdW is close kin to rev-vdW-DF2, so their agreement shows little, and RPBE has no dispersion, so it binds large fragments too weakly. A star marks what is adsorbed. Each fragment is alone in its cell on a clean face, where a film that grows is crowded and rough. Energies are electronic, with no zero-point energy unless they say so. The slab is Mo84, with its lowest 42 atoms held, in a cell of 1.20 nm² by 30 Å, with a dipole correction. Its k-mesh is 2×2 shifted for structures and 3×3 shifted for energies, which are extrapolated from a Gaussian smearing of 0.2 eV. Each energy had a search for lower electronic states. rev-vdW-DF2's also tested for a magnet, and the other methods have spin only where it found one. Wavenumbers are with the slab held still, so by the reduced mass the stretch of a bond to one of its atoms is too low, by up to about half where that atom is much the lighter. Reactants and products are each at their lowest found, and apart, from runs that aren't among those timed here. For a metal complex that any cycle doses, a whole silane, H2, O2, O3 and N2O, that is only among the forms in which it lands from the gas. Atoms count as bonded within 1.22 times the sum of their covalent radii plus 0.1 Å, and hollows of different stacking aren't told apart.", "search": "The learned potential PET-MAD began 18 scans and 40 guesses with the bonds half made, and refined the lowest, which it also tried at 24 other places. Another learned potential climbed from 32 copies of the lowest tops. DFT tried 4 of the lowest paths, and a lower one may exist. Moves between sites and conformers are taken to be faster than the step. One calculator jumped between all these structures, which is the likely cause of any warning on its trajectory's energy.", "known_errors": ["Against 15 barriers of small molecules on Ru, Rh, Ir and NiAl, derived from measurements (three are those of functionals that match molecular beams, one of them RPBE), the mean absolute error was 0.41 eV (46% of the mean size) in rev-vdW-DF2, 0.50 (55%) in r²SCAN+rVV10, 0.35 (39%) in optB88-vdW and 0.16 (18%) in RPBE. On average rev-vdW-DF2 put the 7 from the gas 0.56 eV (77%) too low, the 5 splittings on the surface 0.29 eV (31%) too low and the 3 recombinations 0.28 eV (22%) too high. In rev-vdW-DF2, 29 differences between them of over 0.2 eV (0.87 on average) were 58% off, and 86% had the right sign. So rev-vdW-DF2 missed our pass mark (0.2 eV and 25%, with differences under 50% off and 85% right in sign). RPBE met it. Trends between faces are barely tested. No measured case had a halogen, a precursor or a large ligand, or was on Mo or a silicide.", "In all 26 whole reactions that were checked against tabulated enthalpies (of metal halides, carbonyls and RuO₄), all four methods put the way from the gaseous precursor to the film too far uphill, by a mean 1.6 to 1.9 eV a molecule (47% to 57% of the mean size). Their spread doesn't show this error, and how it's shared among the steps is unknown.", "A random 162 steps were searched again on PET-MAD alone, about three times as hard and from another seed. In rev-vdW-DF2 its top was over 0.1 eV lower (about 14% of a typical barrier) in 24, and that much higher in 11. Only 10 of the lower ones were converged saddles that lead to the products, and those were at most 0.5 eV lower.", "As a test of the program alone, VASP made r²SCAN+rVV10 single points on the same structures for 1099 steps of smaller fragments without spin. Its barriers differed from our DFT code's by a mean 0.004 eV (0.6% of their mean size), and by at most 0.03."], "outcome": "The top is a saddle that was converged on DFT's forces, with a negative curvature along its mode. DFT relaxations from its two sides gave the structures before and after it. Those could stop at 0.05 eV/Å, so either may be a shelf and no true minimum.", "top_above_the_reactants_eV": {"rev-vdW-DF2": 0.16, "r²SCAN+rVV10": 0.22, "optB88-vdW": 0.2, "RPBE": 0.24, "range": "0.08 eV, 39% of their mean size (0.06 eV without RPBE)"}, "reaction_energy_eV": {"rev-vdW-DF2": -2.16, "r²SCAN+rVV10": -2.41, "optB88-vdW": -1.97, "RPBE": -1.97, "range": "0.44 eV, 21% of their mean size (0.44 eV without RPBE)", "signs": "agree"}, "rates": {"about": "By transition-state theory, at kT/h over the highest in free energy of the top and the two sides, with no tunnelling, diffusion or count of equivalent paths. Where two fragments meet, a constant is per site, and is to be multiplied by both coverages. The adsorbate's atoms vibrate harmonically on a rigid slab, with imaginary modes and those under 50 cm⁻¹ raised to that, which understates the entropy of what is loosely bound.", "°C": [200, 300, 400], "forward": {"rev-vdW-DF2_zero_point_change_to_the_top_eV": 0.0, "rev-vdW-DF2_prefactor_over_the_top_at_300_°C_per_s": "1.5e+12", "log10_rate_constant_per_s": {"rev-vdW-DF2": [10.5, 10.8, 11.0], "r²SCAN+rVV10": [9.8, 10.2, 10.5], "optB88-vdW": [10.1, 10.4, 10.7], "RPBE": [9.6, 10.1, 10.4], "range": [0.9, 0.7, 0.6], "range_without_RPBE": [0.7, 0.6, 0.5]}}, "backward": {"rev-vdW-DF2_zero_point_change_to_the_top_eV": 0.01, "rev-vdW-DF2_prefactor_over_the_top_at_300_°C_per_s": "1.9e+13", "log10_rate_constant_per_s": {"rev-vdW-DF2": [-11.5, -7.2, -4.1], "r²SCAN+rVV10": [-14.9, -10.0, -6.5], "optB88-vdW": [-9.9, -5.8, -3.0], "RPBE": [-10.3, -6.2, -3.3], "range": [5.0, 4.2, 3.5], "range_without_RPBE": [5.0, 4.2, 3.5]}}}, "in_rev-vdW-DF2": {"apart": {"Al(CH3)3I*": "C to 1 Mo (×2); H to 1 Mo; I to 3 Mo", "Al(CH3)3*": "Al to 7 Mo; C to 1 Mo (×3)", "I*": "I to 3 Mo"}, "along_the_path": {"before": {"eV_against_the_top_on_the_structures_mesh": -0.14, "parting_Al1–I14_Å": 2.89, "bonded": "C to 1 Mo (×2); H to 1 Mo; I to 3 Mo"}, "top": {"eV_against_the_top_on_the_structures_mesh": 0.0, "parting_Al1–I14_Å": 3.31, "bonded": "Al to 1 Mo; C to 1 Mo (×2); H to 1 Mo (×2); I to 3 Mo"}, "after": {"eV_against_the_top_on_the_structures_mesh": -2.36, "parting_Al1–I14_Å": 6.82, "bonded": "Al to 7 Mo; C to 1 Mo (×3); I to 4 Mo"}}, "at_the_top": {"bonds_to_the_slab_Å": {"Al1–Mo(s)": [3.0], "C6–Mo(s)": [2.59], "H9–Mo(s)": [2.17], "C10–Mo(s)": [2.34], "H13–Mo(s)": [2.13], "I14–Mo(s)": [2.88, 2.92, 2.98]}, "own_bonds_Å": {"Al1–C2": 1.97, "Al1–C6": 2.0, "Al1–C10": 2.06}, "bader_charge_e": -0.61, "bader_charges_e": {"Al1": 2.12, "C2": -0.7, "C6": -0.75, "C10": -0.8, "I14": -0.48}, "work_function_eV": {"clean": 4.27, "with_it": 3.95}, "d_band_centre_of_the_bonded_atoms_when_clean_eV": -0.12, "largest_move_of_a_slab_atom_Å": 0.18, "wavenumbers_cm-1": "44i 46 55 66 81 98 106 128 144 161 192 207 211 300 325 459 547 566 571 614 645 677 705 845 1032 1180 1210 1330 1338 1389 1401 1407 1409 2644 2668 2763 2887 2910 2984 2985 2987 3017", "structure_Å": "Al1 0.00 0.00 2.60; C2 -0.55 0.58 4.40; H3 0.03 -0.01 5.13; H4 -1.62 0.42 4.62; H5 -0.33 1.64 4.60; C6 1.97 0.19 2.33; H7 2.30 -0.77 1.86; H8 2.57 0.38 3.23; H9 2.06 1.09 1.66; C10 -0.80 -1.89 2.42; H11 -0.12 -2.17 3.25; H12 -1.83 -1.93 2.82; H13 -0.66 -2.76 1.73; I14 -2.31 2.28 1.96; Mo(s) -1.04 -1.38 0.15; Mo(s) 3.21 0.20 0.06; Mo(s) -1.84 1.10 -0.63; Mo(s) -0.21 3.16 0.04; Mo(s) -4.43 1.68 0.05"}}, "run_times": ["a search for a fragment's poses with the learned potential PET-MAD (98 atoms): 850 s on 16 vCPUs (AMD EPYC).", "a search for a step's saddles with the learned potential PET-MAD (98 atoms): 1,515 s on 16 vCPUs (AMD EPYC).", "rev-vdW-DF2 search for a saddle and its ends in our DFT code, with the learned potential PET-MAD choosing the steps, 2 runs (98 atoms): 1,166 to 1,460 s each on 16 vCPUs (AMD EPYC).", "rev-vdW-DF2 relaxation of a slab in our DFT code (84 atoms): 71 s on 16 vCPUs (Intel Xeon).", "rev-vdW-DF2 single point on a slab in our DFT code, with a search for lower electronic states, 3 runs (84 to 98 atoms): 34 to 1,996 s each on 16 vCPUs (AMD EPYC, Intel Xeon).", "r²SCAN+rVV10 single point on a slab in our DFT code, with a search for lower electronic states, 2 runs (84 to 98 atoms): 339 to 423 s each on 16 vCPUs (AMD EPYC).", "optB88-vdW single point on a slab in our DFT code, with a search for lower electronic states, 2 runs (84 to 98 atoms): 158 to 317 s each on 16 vCPUs (Intel Xeon).", "RPBE single point on a slab in our DFT code, with a search for lower electronic states, 2 runs (84 to 98 atoms): 67 to 102 s each on 16 vCPUs (AMD EPYC).", "searches for saddles and their ends with a learned potential, and not DFT (98 atoms): 32 s on one shared H100.", "rev-vdW-DF2 force constants of an adsorbate by finite differences in our DFT code, 3 runs (98 atoms): 650 to 1,880 s each on 16 vCPUs (AMD EPYC, Intel Xeon)."]}